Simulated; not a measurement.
{"formula": "Rb3Ag2Br7", "space_group": "I4/mmm", "property": "band gap", "method": {"name": "HSE06, without phonons or spin–orbit coupling", "program": "dft", "known_error": "In our tests HSE06 closed several narrow gaps, of up to 0.3 eV, and an optical one of 0.75 eV. A zero can also be false where the real crystal has a lower symmetry."}, "notes": ["The calculation keeps the crystal's symmetry, so it could miss a gap that needs orbitals or charges to order, or atoms to pair."], "caution": "The crystal's structure or ground state is in some doubt; see the notes after the results.", "values": {"band_gap_eV": 0.0}, "structure": {"cell": {"a": 5.337, "c": 27.148}, "sites": [["Rb", "2a", 0, 0, 0], ["Rb", "4e", 0, 0, 0.1789], ["Ag", "4e", 0, 0, 0.402], ["Br", "2b", 0, 0, 0.5], ["Br", "4e", 0, 0, 0.3035], ["Br", "8g", 0, 0.5, 0.0928]], "relaxed_in": "r²SCAN+rVV10", "starting_structure": "a calculated one from the Alexandria database"}, "ground_state": {"method": "r²SCAN+rVV10", "program": "dft", "energy_above_hull_meV_per_atom": 1, "band_gap_eV": 0.0, "magnetic_order": "none"}, "notes_on_the_results": {"notes": ["The remaining notes are on the crystal's structure and ground state.", "By the formula's charges, there are holes on its Ag or its anions, which r²SCAN+rVV10 may spread too far. So the real crystal may have moments or a gap, as most other salts with such holes do in our calculations."]}, "run_times": {"this_property": ["HSE06 single point with band energies (12 atoms, 49 k-points, bands at 4 k-points): 44 s on 16 vCPUs (Intel Xeon).", "HSE06 single point (12 atoms, 49 k-points): 28 s on 16 vCPUs (Intel Xeon).", "Together these used 19 vCPU-minutes."]}}